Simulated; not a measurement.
{"formula": "FeNi9Si2", "space_group": "P4/mmm", "property": "relaxed structure and formation energy", "method": {"name": "r²SCAN", "program": "dft", "known_error": "On magnetic metals in our tests, it missed measured formation enthalpies by 0.08 eV per atom and volumes by 2% on average. Its competing phases and elements may have used any of our builds. Put on one zero, their energies agreed within 0.13 meV per atom in nine of ten, but about one magnetic run in fifty ended in another state."}, "notes": ["A learned potential took the relaxation's first steps, and DFT finished it. No distortion of lower symmetry was looked for, except any that an order of spins or orbitals brings, so the crystal may be unstable against one.", "The hull is built from a list of measured and predicted phases of these elements, in the same method. Most of those were relaxed by a learned potential and then loosely by DFT, which in a few left the potential's cell as it was.", "In our tests the cohesive energies of 22 transition metals missed by 0.4 eV per atom on average, and a compound carries its elements' errors in proportion.", "The states at the Fermi level are averaged over about 0.1 eV.", "A label such as Ni1 counts that element's sites, in the structure's order.", "The formation energy is relative to ferromagnetic bcc Fe, ferromagnetic fcc Ni and diamond Si.", "Our list of phases has no other structure of this formula, so none was compared.", "r²SCAN puts the magnetic metals Cr, Fe and Co too low in energy beside many of their compounds, so one that has been made can seem unstable, most of all where that element is among its competing phases. In our tests, the formation energies of CoSb, Co₂P, Zr₂Co, HfCo₂, FeGe, FeSi and Cr₃Si lay about 0.1 to 0.2 eV per atom above measured ones, but those of Pt's alloys with Cr or Fe (CrPt₃, FePt, FePt₃ and Fe₃Pt) lay about as far below.", "r²SCAN can give a metal moments that are too large, or that the real one lacks, and can choose the wrong order."], "caution": "Some of these results are doubtful; see the notes after them.", "structure": {"cell": {"a": 3.49, "c": 10.41}, "sites": [["Fe", "1a", 0, 0, 0], ["Ni", "1c", 0.5, 0.5, 0], ["Ni", "2e", 0, 0.5, 0.5], ["Ni", "2h", 0.5, 0.5, 0.3356], ["Ni", "4i", 0, 0.5, 0.1694], ["Si", "2g", 0, 0, 0.3346]], "relaxed_in": "r²SCAN", "before_relaxation": {"source": "a calculated one from the Alexandria database", "space_group": "P4/mmm", "cell": {"a": 3.523, "c": 10.533}, "sites": [["Fe", "1a", 0, 0, 0], ["Ni", "1c", 0.5, 0.5, 0], ["Ni", "2e", 0, 0.5, 0.5], ["Ni", "2h", 0.5, 0.5, 0.3352], ["Ni", "4i", 0, 0.5, 0.1689], ["Si", "2g", 0, 0, 0.3334]]}}, "values": {"formation_energy_eV_per_atom": -0.319, "energy_above_hull_meV_per_atom": 15, "cohesive_energy_eV_per_atom": 4.98, "band_gap_eV": 0.0, "states_at_fermi_level_per_eV_per_atom": 0.46, "unenhanced_sommerfeld_coefficient_mJ_per_K2_per_mol_of_atoms": 1.09, "density_g_per_cm3": 8.38, "volume_Å3_per_atom": 10.57, "magnetic_order": "ferromagnetic", "kind_of_order_is_decided_in_this_method": false, "net_moment_μB_per_formula_unit": 6.29, "dimensions_of_bonding": 3, "is_polar": false, "nearest_neighbours_Å": {"Ni–Ni": 2.44, "Ni–Si": 2.45, "Fe–Ni": 2.47}, "neighbours": {"Fe": "12 Ni (4 at 2.47 and 8 at 2.48 Å) [cuboctahedron]", "Ni1": "4 Fe at 2.47 Å and 8 Ni at 2.48 Å [cuboctahedron]", "Ni2": "8 Ni (4 at 2.44 and 4 at 2.47 Å) and 4 Si at 2.45 Å [cuboctahedron]", "Ni3": "8 Ni (4 at 2.44 and 4 at 2.46 Å) and 4 Si at 2.47 Å [cuboctahedron]", "Ni4": "2 Si at 2.45 Å, 8 Ni (2 at 2.46, 4 at 2.47 and 2 at 2.48 Å) and 2 Fe at 2.48 Å [cuboctahedron]", "Si": "12 Ni (8 at 2.45 and 4 at 2.47 Å) [cuboctahedron]"}, "shortest_distances_of_other_pairs_Å": {"Si–Si": 3.44, "Fe–Si": 3.48, "Fe–Fe": 3.49}, "lowest_mixture_of_other_formulas": [{"formula": "Ni3Si", "space_group": "Pm-3m", "share_of_atoms": 0.667, "formation_energy_eV_per_atom": -0.437, "structure_is_from": "the Materials Project"}, {"formula": "FeNi3", "space_group": "Pm-3m", "share_of_atoms": 0.333, "formation_energy_eV_per_atom": -0.13, "structure_is_from": "the Materials Project"}], "energy_above_that_mixture_meV_per_atom": 15}, "notes_on_the_results": {"notes": ["The relaxed crystal is itself among the listed phases, one from Alexandria.", "The magnetic order is undecided, since the lowest states are too close to rank with confidence."]}, "run_times": {"relaxation_and_ground_state": ["The learned potential PET-OMat, first guess at the structure, which DFT may not use (12 atoms): 8 s on 4 vCPUs (AMD EPYC).", "r²SCAN single point, 8 runs (12 atoms): from 13 s (384 k-points, light settings) to 26 s (384 k-points, spin-polarised, light settings) on 4 vCPUs (AMD EPYC), summing to 2.7 min.", "r²SCAN single point, 11 runs (spin-polarised): from 12 s (12 atoms, 784 k-points) to 1.8 min (48 atoms, 196 k-points) on 16 vCPUs (AMD EPYC), summing to 6.7 min.", "r²SCAN relaxation, 5 runs (spin-polarised): from 16 s (12 atoms, 288 k-points, 5 steps) to 1.8 min (48 atoms, 196 k-points, 6 steps) on 16 vCPUs (AMD EPYC), summing to 3.7 min.", "r²SCAN single point with band energies (12 atoms, 784 k-points, bands at 164 k-points, spin-polarised): 24 s on 16 vCPUs (AMD EPYC).", "Together these used 3.1 vCPU-hours."]}}